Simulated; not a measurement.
{"formula": "LaZn2Al", "space_group": "Cmcm", "property": "surface energy and work function", "of": {"face": "(1 1 0)", "termination": "La, with Al at 0.41 Å beneath it as cut"}, "method": {"name": "r²SCAN on a slab", "program": "dft", "known_error": "In our r²SCAN tests, work functions were 0.2 eV too low on average and up to 0.7 (37 faces of 16 crystals), and five elements' mean surface energies within 21% of measurement; compounds' are untested."}, "notes": ["The surface stress is rough: in our test on one face of a metal, it went from 0.8 to 1.9 N/m with the mesh and the thickness.", "The cut breaks 20.6 La–Zn (3.10 to 3.52 Å), 10.3 La–Al (3.16 to 3.22 Å), 10.3 Zn–Al (2.78 Å) and 5.1 La–La (3.97 Å) bonds per nm², for the two new faces together.", "The slab is bare and stoichiometric. A learned potential (PET-OMat) chose its cut and starting positions, from which r²SCAN relaxed it. A reconstruction may have been missed, and no other thickness was tried."], "values": {"surface_energy_J_per_m2": 1.3, "work_function_eV": 3.1, "tensile_surface_stress_averaged_over_directions_N_per_m": 1.8, "outer_atoms_move_out_from_slab_middle_A": {"La": -0.09}}, "structure": {"cell": {"a": 4.628, "b": 10.737, "c": 6.643}, "sites": [["La", "4c", 0, 0.1015, 0.25], ["Zn", "8f", 0, 0.3842, 0.0605], ["Al", "4c", 0, 0.8014, 0.25]], "relaxed_in": "r²SCAN", "starting_structure": "a calculated one from the Alexandria database", "slab": {"atoms": 24, "thickness_A": 12.7, "surface_cell": {"a": 5.85, "b": 6.64, "gamma": 90.0}}}, "ground_state": {"method": "r²SCAN", "program": "dft", "energy_above_hull_meV_per_atom": 37, "magnetic_order": "none"}, "notes_on_the_results": {"notes": ["Another cut of this face gives 1.32 J/m²."]}, "run_times": {"this_property": ["The learned potential PET-OMat, first guess at the structure, which DFT may not use (8 atoms): 8 s on 4 vCPUs (Intel Xeon).", "The learned potential PET-OMat, screening and relaxations of candidate slabs, 4 runs (at most 112 atoms): from 34 s (1 face) to 2.4 min (12 faces) on 16 vCPUs (AMD EPYC), summing to 4.5 min.", "r²SCAN relaxation in a fixed cell, 6 runs (cell with vacuum): from 16 s (16 atoms, 64 k-points, 5 steps) to 57 s (32 atoms, 32 k-points, 6 steps) on 16 vCPUs, summing to 2.8 min.", "r²SCAN single point, 10 runs: from 10 s (8 atoms, 1,440 k-points) to 67 s (32 atoms, 72 k-points, cell with vacuum) on 16 vCPUs, summing to 3.8 min.", "Together these used 3.0 vCPU-hours.", "These runs were for 6 cuts of its faces together."]}}